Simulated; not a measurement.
{"material": "amorphous SiO₂/largely crystalline HfO₂ with an oxide layer of 75% Ga and 25% Ge", "family": "dipole layers between amorphous silica and largely crystalline hafnia", "design": {"dopant": "Ge", "codopant": "Ga", "share": 75}, "added_cations_1e14_per_cm2": {"Ga": 5.44, "Ge": 1.81}, "method": "Learned potentials made this structure. NEP89 quenched the two films, and PET-MAD relaxed them, and then, with every mass set to 25 u, melted the middle of the stack at 5000 K, held it at 3200 K for 4.5 ps, cooled it to 1400 K in 9 ps and then to 100 K, and relaxed it. r²SCAN at 500 eV (PAW, Γ point, dipole correction) then relaxed it for up to 12 steps, towards 0.12 eV/Å. Atoms tagged 0 stayed where the potentials put them, and those tagged 2 moved as one body. The undoped stacks' and crystalline oxides' values were calculated beforehand in the DFT code, with the same PAW files. A threshold shift is the vacuum step of a blank, which is the same stack with a layer of HfO₂, less this stack's.", "check_against_measurements": "This method missed its check: for six elements, differences between mean shifts were 0.32 V off, where 0.25 was allowed and predicting no change gives 0.44. That supports a large change's direction, and not its size. The other quantities are unchecked. No measured shift was compared for Ga. No measured shift was compared for Ge.", "limits": "There is no silicon channel, gate metal or fixed charge, and the layer was put at the interface by hand. The potentials have no explicit long-range electrostatics. PET-MAD's energies favour large dipoles more than r²SCAN's do, so it probably exaggerates differences between layers. The slab's free faces can set its gap. The melt's height is fixed by an assumed volume for each oxide, which the added thickness mostly repeats.", "note": "This is one small glass. Its step scatters from glass to glass by 0.6 to 1.2 V, depending on the layer, so only the mean of many is a prediction. A state's shares are as the DFT code divides it among the atoms, and another division would give other shares.", "zero_of_the_shifts": "The blank only adds HfO₂ to HfO₂, which should shift nothing, yet its vacuum step lies 0.26 ± 0.05 V from that of the stack with no layer, for an unknown cause. So the zero of these shifts is unsure by about that much, and those from the blank were mostly more negative than the measured ones.", "threshold_shift_of_all_cells_V": {"mean": 0.175, "standard_error": 0.072, "cells": 128, "mean_from_the_stack_with_no_layer": 0.44}, "r2SCAN": {"vacuum_step_hafnia_less_silica_eV": -2.891, "slab_gap_eV": 3.71, "highest_filled_state_shares": {"O": 0.96, "Si": 0.03, "Hf": 0.0, "Ga": 0.01, "Ge": 0.0}, "lowest_empty_state_shares": {"O": 0.41, "Si": 0.0, "Hf": 0.58, "Ga": 0.01, "Ge": 0.01}, "threshold_shift_V": 1.211, "largest_force_left_eV_per_angstrom": 0.109, "dopants": {"Ga": {"effective_coordination_number": 4.07, "oxygen_bond_angstrom": 1.865, "share_of_its_oxygens_on_Si": 0.32, "share_of_its_oxygens_on_Hf": 0.64}, "Ge": {"effective_coordination_number": 3.96, "oxygen_bond_angstrom": 1.762, "share_of_its_oxygens_on_Si": 0.0, "share_of_its_oxygens_on_Hf": 0.75}}, "Si_O_Si_bridges": 42, "oxygens_on_one_Si": 12, "O_O_bonds": 0}, "structure_from_the_learned_potentials": {"cell_angstrom": [10.5, 10.5, 29.0], "elements": "O O Si O O Si O Si Si O O O Si O O O O O O O O O O Si O O O O O Si Si O Si Si O O O O Si O O O O Si Si O Si Si Si O O Si Si O Si O O O Si O O O Si O Si O O Si O O O Si O O Hf O O O Hf O Hf O O O O O O Hf O O Hf O O O O O Hf O Hf O Hf O Hf O Hf Hf O Hf Hf Hf O Hf O O Hf O O Hf O Hf O Hf O O O O O O O O Hf Hf O Hf O O O O Hf O Hf O O O O O Ga O O O Ga O O Ga Ge O O Ga O Ga O Ga O Ge O", "tags": "101110010000011110111100011001100101111000100010100000101101001000011010121221211211122112111121122211222212222121212122112212211112111222211212111111111111111111111", "positions_angstrom": [[6.332, 6.638, 10.996], [4.267, 9.809, 8.936], [2.072, 2.616, 10.636], [10.079, 3.329, 13.571], [0.555, 2.473, 11.203], [1.011, 0.326, 6.889], [6.202, 9.382, 7.016], [7.541, 9.24, 13.234], [4.406, 6.244, 7.357], [1.91, 1.123, 5.787], [3.037, 5.492, 7.748], [6.726, 3.792, 5.328], [10.164, 8.204, 6.776], [1.218, 6.586, 9.995], [8.944, 9.827, 13.812], [2.441, 9.352, 10.742], [9.001, 4.008, 11.217], [7.624, 4.59, 7.746], [4.44, 8.081, 11.993], [7.076, 8.082, 14.275], [2.929, 2.896, 11.987], [2.723, 1.296, 10.015], [8.337, 10.475, 8.006], [10.288, 6.881, 9.318], [7.386, 8.302, 9.055], [2.046, 3.827, 9.535], [7.741, 8.701, 11.724], [5.408, 3.419, 7.61], [9.9, 5.67, 8.312], [2.927, 8.659, 12.156], [7.133, 7.652, 15.832], [10.489, 1.35, 7.594], [3.357, 1.663, 6.314], [1.938, 6.116, 11.374], [8.288, 2.269, 6.674], [0.955, 4.962, 11.995], [3.556, 5.798, 11.168], [1.666, 1.438, 14.067], [7.578, 7.624, 10.538], [9.252, 4.658, 5.824], [2.946, 2.609, 7.595], [0.332, 9.541, 6.163], [6.364, 10.331, 13.206], [2.288, 4.052, 7.923], [7.985, 3.82, 6.356], [8.599, 2.178, 9.31], [7.906, 2.964, 10.596], [4.647, 9.438, 7.395], [2.801, 10.283, 9.477], [0.233, 6.815, 6.141], [1.908, 10.267, 8.113], [6.268, 4.406, 8.599], [8.918, 1.454, 7.913], [4.84, 5.424, 5.992], [2.903, 2.48, 13.549], [10.433, 8.205, 8.39], [1.913, 7.398, 12.371], [6.609, 3.802, 10.03], [7.622, 9.087, 7.669], [9.061, 6.936, 10.392], [4.16, 0.255, 6.542], [5.475, 5.844, 8.566], [10.383, 3.73, 12.013], [4.175, 7.852, 7.148], [10.364, 5.351, 6.779], [8.543, 8.26, 6.617], [1.026, 4.237, 6.922], [4.909, 6.53, 11.857], [5.137, 5.761, 13.257], [4.233, 2.712, 5.398], [7.298, 2.132, 11.834], [5.255, 3.833, 6.013], [0.525, 6.78, 17.615], [6.788, 0.802, 23.612], [6.995, 2.454, 19.476], [6.791, 4.301, 23.622], [1.536, 0.8, 23.612], [3.813, 2.462, 18.266], [2.832, 9.542, 23.243], [10.472, 9.499, 18.213], [7.068, 6.245, 19.568], [9.558, 2.549, 21.853], [2.967, 7.825, 19.839], [0.84, 9.042, 15.451], [3.019, 0.639, 16.235], [9.229, 7.801, 23.664], [6.836, 6.048, 21.66], [4.537, 4.377, 18.173], [5.982, 4.236, 19.915], [6.832, 9.551, 21.655], [1.901, 6.104, 19.565], [0.353, 0.789, 20.049], [9.057, 3.386, 16.352], [5.633, 7.817, 19.976], [6.837, 2.558, 21.658], [8.888, 2.853, 19.011], [0.385, 2.732, 15.229], [1.584, 6.046, 21.66], [2.834, 2.545, 23.246], [6.788, 7.802, 23.613], [6.623, 9.67, 19.516], [6.669, 3.632, 14.635], [8.084, 9.548, 23.238], [4.304, 9.544, 21.853], [0.17, 0.799, 22.138], [8.085, 2.547, 23.242], [10.082, 0.895, 16.172], [8.085, 6.048, 23.245], [2.833, 6.043, 23.248], [0.17, 7.798, 22.139], [3.978, 7.795, 23.67], [6.33, 1.72, 13.537], [3.982, 4.294, 23.672], [5.781, 0.948, 20.098], [5.418, 7.796, 22.142], [0.349, 7.653, 20.017], [4.307, 6.046, 21.859], [9.848, 0.97, 18.28], [1.536, 7.795, 23.615], [0.173, 4.299, 22.143], [3.084, 4.334, 19.744], [1.609, 9.355, 19.521], [9.229, 0.796, 23.663], [9.556, 9.55, 21.847], [0.94, 4.357, 16.439], [3.977, 0.79, 23.666], [1.587, 2.555, 21.659], [4.98, 9.787, 18.348], [0.518, 4.473, 19.812], [2.738, 0.523, 19.352], [4.448, 7.751, 18.13], [5.424, 4.298, 22.146], [5.708, 6.059, 18.19], [2.096, 2.499, 19.555], [7.891, 0.533, 18.699], [4.309, 2.548, 21.859], [1.583, 9.546, 21.656], [9.232, 4.296, 23.666], [5.418, 0.796, 22.14], [8.013, 8.109, 19.304], [10.018, 4.298, 18.017], [1.54, 4.298, 23.62], [4.386, 4.651, 16.083], [9.557, 6.048, 21.856], [3.178, 6.017, 17.93], [4.396, 2.017, 13.869], [9.549, 9.709, 15.485], [5.822, 8.127, 16.661], [0.784, 2.45, 18.05], [2.93, 9.636, 13.4], [9.56, 7.795, 18.352], [2.595, 8.671, 17.528], [7.269, 1.31, 15.351], [2.59, 5.011, 15.703], [1.541, 7.739, 16.451], [2.361, 6.754, 15.315], [6.428, 3.104, 17.574], [2.232, 10.305, 14.877], [8.729, 5.754, 18.556], [3.828, 0.631, 17.799], [7.118, 6.036, 15.799], [5.769, 5.236, 14.849], [2.261, 3.696, 14.447], [7.38, 2.882, 16.067], [8.582, 8.328, 16.474]]}, "structure_after_r2SCAN": {"cell_angstrom": [10.5, 10.5, 29.0], "elements": "O O Si O O Si O Si Si O O O Si O O O O O O O O O O Si O O O O O Si Si O Si Si O O O O Si O O O O Si Si O Si Si Si O O Si Si O Si O O O Si O O O Si O Si O O Si O O O Si O O Hf O O O Hf O Hf O O O O O O Hf O O Hf O O O O O Hf O Hf O Hf O Hf O Hf Hf O Hf Hf Hf O Hf O O Hf O O Hf O Hf O Hf O O O O O O O O Hf Hf O Hf O O O O Hf O Hf O O O O O Ga O O O Ga O O Ga Ge O O Ga O Ga O Ga O Ge O", "tags": "101110010000011110111100011001100101111000100010100000101101001000011010121221211211122112111121122211222212222121212122112212211112111222211212111111111111111111111", "positions_angstrom": [[6.436, 6.732, 11.014], [4.267, 9.809, 8.936], [2.173, 2.667, 10.592], [10.22, 3.514, 13.521], [0.705, 2.522, 11.265], [1.011, 0.326, 6.889], [6.202, 9.382, 7.016], [7.772, 9.467, 13.062], [4.406, 6.244, 7.357], [1.91, 1.123, 5.787], [3.037, 5.492, 7.748], [6.726, 3.792, 5.328], [10.164, 8.204, 6.776], [1.248, 6.648, 9.962], [9.158, 10.15, 13.581], [2.39, 9.403, 10.693], [9.148, 4.09, 11.105], [7.624, 4.59, 7.746], [4.508, 8.222, 11.836], [7.482, 8.207, 14.036], [3.173, 3.075, 11.801], [2.791, 1.331, 9.988], [8.337, 10.475, 8.006], [10.288, 6.881, 9.318], [7.386, 8.302, 9.055], [2.03, 3.869, 9.515], [7.862, 8.933, 11.554], [5.408, 3.419, 7.61], [9.9, 5.67, 8.312], [2.995, 8.771, 12.07], [7.527, 7.904, 15.612], [10.489, 1.35, 7.594], [3.357, 1.663, 6.314], [2.021, 6.224, 11.316], [8.288, 2.269, 6.674], [1.077, 5.056, 11.953], [3.633, 5.913, 11.094], [1.938, 1.744, 13.877], [7.657, 7.709, 10.526], [9.252, 4.658, 5.824], [2.946, 2.609, 7.595], [0.332, 9.541, 6.163], [6.536, 10.48, 13.223], [2.288, 4.052, 7.923], [7.985, 3.82, 6.356], [8.599, 2.178, 9.31], [8.009, 3.055, 10.55], [4.647, 9.438, 7.395], [2.813, 10.319, 9.447], [0.233, 6.815, 6.141], [1.908, 10.267, 8.113], [6.268, 4.406, 8.599], [8.918, 1.454, 7.913], [4.84, 5.424, 5.992], [3.186, 2.753, 13.368], [10.433, 8.205, 8.39], [2.014, 7.49, 12.345], [6.663, 3.85, 10.044], [7.622, 9.087, 7.669], [9.107, 6.965, 10.426], [4.16, 0.255, 6.542], [5.475, 5.844, 8.566], [10.505, 3.832, 11.946], [4.175, 7.852, 7.148], [10.364, 5.351, 6.779], [8.543, 8.26, 6.617], [1.026, 4.237, 6.922], [4.971, 6.67, 11.767], [5.166, 5.966, 13.21], [4.233, 2.712, 5.398], [7.512, 2.215, 11.823], [5.255, 3.833, 6.013], [0.913, 7.184, 17.373], [7.259, 1.276, 23.305], [7.44, 2.918, 19.205], [7.262, 4.776, 23.315], [2.008, 1.274, 23.306], [4.178, 2.898, 17.956], [3.303, 10.017, 22.937], [10.844, 9.946, 17.969], [7.452, 6.706, 19.271], [10.029, 3.024, 21.546], [3.382, 8.28, 19.543], [1.128, 9.378, 15.232], [3.318, 1.03, 16.0], [9.7, 8.276, 23.358], [7.307, 6.523, 21.354], [4.922, 4.809, 17.914], [6.407, 4.701, 19.656], [7.304, 10.026, 21.348], [2.314, 6.556, 19.26], [0.806, 1.298, 19.736], [9.415, 3.724, 16.173], [6.049, 8.294, 19.676], [7.308, 3.033, 21.352], [9.324, 3.309, 18.772], [0.747, 3.063, 15.086], [2.056, 6.52, 21.354], [3.306, 3.02, 22.939], [7.26, 8.277, 23.307], [7.028, 10.136, 19.19], [7.007, 3.912, 14.406], [8.555, 10.023, 22.932], [4.776, 10.019, 21.546], [0.642, 1.274, 21.832], [8.556, 3.022, 22.936], [10.408, 1.224, 15.909], [8.556, 6.523, 22.939], [3.304, 6.518, 22.941], [0.641, 8.273, 21.833], [4.449, 8.27, 23.364], [6.565, 1.879, 13.499], [4.454, 4.769, 23.366], [6.199, 1.406, 19.797], [5.89, 8.271, 21.836], [0.776, 8.118, 19.732], [4.778, 6.521, 21.553], [10.236, 1.416, 17.986], [2.007, 8.27, 23.309], [0.644, 4.774, 21.836], [3.478, 4.77, 19.45], [2.041, 9.809, 19.201], [9.7, 1.271, 23.357], [10.027, 10.024, 21.54], [1.266, 4.84, 16.148], [4.448, 1.265, 23.359], [2.058, 3.03, 21.352], [5.388, 10.238, 18.013], [0.936, 4.904, 19.501], [3.172, 0.967, 19.082], [4.838, 8.194, 17.832], [5.895, 4.773, 21.84], [6.068, 6.501, 17.937], [2.468, 2.937, 19.218], [8.3, 1.005, 18.419], [4.78, 3.023, 21.552], [2.054, 10.021, 21.35], [9.704, 4.771, 23.359], [5.89, 1.271, 21.834], [8.415, 8.576, 19.025], [10.399, 4.775, 17.721], [2.011, 4.773, 23.314], [4.715, 4.982, 15.866], [10.028, 6.523, 21.55], [3.574, 6.468, 17.65], [4.655, 2.283, 13.742], [9.847, 10.048, 15.221], [6.243, 8.508, 16.393], [1.182, 2.878, 17.663], [3.117, 9.824, 13.248], [9.957, 8.232, 18.082], [2.96, 9.083, 17.233], [7.55, 1.6, 15.308], [2.949, 5.386, 15.389], [1.918, 8.099, 16.182], [2.795, 7.151, 15.066], [6.813, 3.562, 17.348], [2.526, 10.639, 14.682], [9.121, 6.222, 18.289], [4.228, 1.078, 17.504], [7.462, 6.286, 15.642], [6.111, 5.514, 14.651], [2.574, 3.998, 14.239], [7.745, 3.234, 15.851], [8.965, 8.619, 16.225]]}, "run_times": ["melt and quench of 2 cells with the learned potential PET-MAD, 64 runs (165 atoms): 2,608 to 5,691 s each on 4 vCPUs (AMD EPYC, Intel Xeon).", "r²SCAN relaxation, 128 runs (165 atoms): 103 to 816 s each on 16 vCPUs (AMD EPYC, Intel Xeon).", "HSE06 single point, 4 runs (165 atoms): 396 to 759 s each on 16 vCPUs (AMD EPYC)."]}